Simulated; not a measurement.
{"formula": "YbNiC2", "space_group": "Amm2", "property": "orbital make-up of the electronic states", "method": {"name": "r²SCAN, with Löwdin's projections of the states", "program": "our DFT code", "known_error": "In our tests on 61 crystals, our DFT code and VASP agreed within 0.05 eV on a centre and 1 point on a share nine times in ten, but another choice of orbitals often changes a share by 10 to 60% of itself, and typically moves a centre by 0.1 eV, or by 0.3 for an early metal's d and 0.7 for a metal's p."}, "notes": ["Our DFT code projects the states on free atoms' orbitals, made orthogonal by Löwdin's method, and our own script averages over energy, so counts and shares are approximate.", "A shell's centre is the mean energy of the middle 80% of its filled states, over all its element's atoms, and its marks are the means around their 10% and 90% points. Its count includes its share of the bonds, so a formally empty shell has one too.", "Energies are from the Fermi level, and states are counted down to −12 eV, or −17 for Yb 5d and C 2p. A shell may have gaps between its marks, so its centre is a mean and needn't be a level. Weight in a distant band can pull a mark far out, and the centre too.", "Densities of states are of both spins, and are converged to about 5%, except beside narrow peaks and in dips. Those at the Fermi level are averaged over about 0.1 eV, so beside a steep edge they take in its tail.", "The rest of the states lies in shells that aren't named, such as most elements' outer s, or in no orbital, as between the atoms. Most metals' empty p shells aren't projected on, so their neighbours' counts and shares take in part of that weight.", "The d shell of Yb is wide enough to take in part of the neighbours' states, so its weight in the filled states and at the Fermi level can be too high.", "These states are calculated without spin–orbit coupling, which would split Yb 4f.", "The remaining notes are on the crystal's structure and ground state.", "r²SCAN binds trivalent Yb too weakly, by about 0.6 eV for each Yb atom beyond its usual error, and divalent YbCl₂ by 0.4, in our tests against measurement. It also puts Yb's filled 4f levels too high, which narrows the gap of a compound of divalent Yb or closes it."], "caution": "The crystal's structure or ground state is in some doubt; see the notes after the results.", "values": {"filled_shells": {"Yb 5d": {"electrons_per_atom": 1.8, "centre_eV": -4.92, "lower_mark_eV": null, "upper_mark_eV": -1.0}, "Yb 4f": {"electrons_per_atom": 13.6, "centre_eV": -0.69, "lower_mark_eV": -1.0, "upper_mark_eV": -0.3}, "Ni 3d": {"electrons_per_atom": 8.7, "centre_eV": -2.57, "lower_mark_eV": -5.0, "upper_mark_eV": -1.3}, "C 2p": {"electrons_per_atom": 3.2, "centre_eV": -5.4, "lower_mark_eV": -10.3, "upper_mark_eV": -1.9}}, "states_at_the_fermi_level_per_eV_per_atom": 1.19, "mean_states_per_eV_per_atom_in_ranges_from_the_fermi_level": {"−1.5 to 0 eV": 2.52, "−0.3 to 0 eV": 0.79, "0 to 0.3 eV": 0.48, "0 to 1.5 eV": 0.3}, "shares_at_the_fermi_level_percent": {"Yb 4f": 80, "Ni 3d": 7, "Yb 5d": 6, "C 2p": 5, "the rest": 2}, "states_at_the_fermi_level_per_eV_per_atom_of_its_element": {"Yb 5d": 0.27, "Yb 4f": 3.84, "Ni 3d": 0.33, "C 2p": 0.12}}, "structure": {"cell": {"a": 3.549, "b": 4.493, "c": 5.982}, "sites": [["Yb", "2a", 0, 0, 0], ["Ni", "2b", 0.5, 0, 0.3834], ["C", "4e", 0.5, 0.1499, 0.6942]], "relaxed_in": "r²SCAN", "starting_structure": "a calculated one from the Materials Project"}, "ground_state": {"method": "r²SCAN", "program": "our DFT code", "energy_above_hull_meV_per_atom": 0, "magnetic_order": "ferromagnetic", "kind_of_order_is_decided_in_this_method": false}, "notes_on_the_results": {"notes": ["Part of Yb 5d lies far down, among the s bands, which pull its lower mark down to −13.2 eV, so that isn't given as a value.", "Within 1.5 eV of the Fermi level the density of states, per eV and atom and averaged over about 0.1 eV, is highest (9.17) at −0.75 eV. It stays above half of that from −0.88 to −0.63 eV. Within 1.5 eV of the Fermi level it is lowest (0.21) at +0.45 eV.", "The remaining notes are on the crystal's structure and ground state.", "The magnetic order is undecided, since the lowest states are too close to rank with confidence. DFT often gives a metal weak moments that the real one lacks, so this one's may not be real.", "Spin–orbit coupling takes the ground state's density of states at the Fermi level from 1.19 to 1.49 per eV per atom. So large a change may come from a sharp peak, and is then unreliable.", "Spin–orbit coupling takes the ground state's largest spin moment from 0.33 to 0.22 μB."]}, "run_times": {"this_property": ["Our DFT code, r²SCAN single point with density of states (4 atoms, 10×10×10 k-mesh, 6,156-point k-mesh for the density of states, spin-polarised): 89 s on 16 vCPUs (AMD EPYC)."]}}